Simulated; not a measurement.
{"title": "an adsorbed ReF₅ taking F from the terrace, and leaving as ReF₆, on Re(0001) with 9 F on the cell's terrace", "sort": "a metal adatom's uptake of a ligand, and its desorption", "process": "chemical etching, by neutral molecules or atoms in a vacuum, with no ions, light or solvent", "equation": "*ReF₅ + *F → ReF₆(g)", "notation": "A star marks an atom or group that is bound to the metal, and (g) one molecule in the gas. The adatom is written with every ligand that touches it, whether or not that also touches the terrace.", "surface": "Re(0001), with one Re adatom as *ReF₅, and 9 further F on the terrace in each cell (8.6 per nm²). A learned potential relaxed 240 arrangements, and DFT 3 of the lowest that have just those ligands on the adatom, a further F near it and a whole terrace. The lowest that kept those ligands and the terrace in DFT is used, and another form may be lower.", "series": [{"series": "A metal's adatom takes a ligand from the terrace and desorbs (the element that it takes: F; the atoms of that element that it already has: 5; its other ligands, which are O atoms: 0; the atoms of that element on the cell's terrace: 9)", "what_changes": "the metal and its face", "here": "Re on Re(0001)"}, {"series": "A metal's adatom takes a ligand from the terrace and desorbs (the metal and its face: Re on Re(0001); the element that it takes: F; its other ligands, which are O atoms: 0; the atoms of that element on the cell's terrace: 9)", "what_changes": "the atoms of that element that it already has", "here": 5}, {"series": "A metal's adatom takes a ligand from the terrace and desorbs (the metal and its face: Re on Re(0001); the element that it takes: F; the atoms of that element that it already has: 5; its other ligands, which are O atoms: 0)", "what_changes": "the atoms of that element on the cell's terrace", "here": 9}], "method": {"slab": "The slab was cut from the bulk crystal, with 4 atomic layers. The lowest 2 are held at the bulk's places. For this record DFT relaxed all but the 32 held atoms of the slab's 79 (Re₆₅F₁₄), in a periodic cell of 11.01 by 11.01 Å at 120° (1.05 nm²) that is 22.5 Å high.", "dft": "Plane-wave PAW DFT, with a cutoff of 570 eV (around which the plane waves fade out), a 3×3 mesh of k-points centred on Γ, Gaussian smearing of 0.2 eV and a dipole correction. Each gas is one molecule in a box, at the same cutoff. Structures were converged on r²SCAN+rVV10's own forces, to 0.03 eV/Å unless a doubt says otherwise, by our optimiser, in which a learned potential only chooses the next point. Each energy is then a single point with a search for lower electronic states, magnetic ones included. The values in rev-vdW-DF2 and RPBE are such single points on r²SCAN+rVV10's structures, and not those methods' own minima or saddles. RPBE has no dispersion term, so can put a state that dispersion binds, as it does a large adsorbed molecule, far too high.", "search": "Paths were searched with the potential PET-MAD (PET-MAD-S 1.6, learned from r²SCAN without spin), with D3(BJ) added. From 8 choices of reacting atoms it relaxed 390 poses with the bonds half made, tried to climb from 3 of them to saddles, and drove the bonds from 40 other starts, and found 43 paths, repeats included. The choices were of these sorts: with F pulled along the terrace; with F pulled off the terrace. 3 of the lowest paths were then tried in DFT. Each saddle has a negative curvature in DFT, and was followed down on both sides. A lower path, or another reaction altogether, may exist. Beside those counts, a second search from 40 new starts, with another learned potential, offered DFT two further paths. DFT's choice at that stage came from it. A further search with the first potential set a terrace's F down all around the group, and pulled it in from 8 places where it came to rest. That gave no path, or none that looked clearly better, for DFT to follow. Lastly, a learned potential tried 38 hops, turns and uptakes, in search of a lower route, with any minima that the terrace's symmetry or an exchange of like atoms relates taken as one. DFT sized 2 routes, by a few steps of relaxation at new minima, and across the proposed modes of new saddles. DFT tried and failed to follow 1 route to a sound product. The record gives the best that DFT then followed, with each saddle converged and followed down on both sides. Not every saddle's vibrations were calculated, and at those without, only a few directions were tested for a second negative curvature.", "zero_point_terms": "They are harmonic, from the vibrations of 15 atoms at and around the reacting bonds, with all the others held.", "warnings": "The optimiser's points go through the program's interface for dynamics, which can warn of a trajectory's energy whenever the search jumps to an unrelated structure. A real change of electronic state at a given structure shows against its single point, and is then listed as a doubt."}, "known_errors": ["This sort of step hasn't been checked against measurements. In a related check of 14 measured bonds of H, O, Cl and I atoms to metals, r²SCAN+rVV10 overbound by a mean 12% (28% in the four with a halogen), where RPBE erred by 5%.", "In 25 such steps whose site and path were searched again, from other seeds and harder, the barrier moved by a mean 0.09 eV (16%). It fell by 0.1 to 0.2 eV in four, and rose by 0.1 to 0.5 eV in six. ", "Energies are electronic ones, extrapolated to no smearing, with no zero-point, thermal or entropy terms and no spin–orbit coupling. They hold for this slab and coverage, and the slab's size wasn't varied for this case.", "The adatom stands for one that a step edge, an ion or earlier etching has supplied, and the cost of making it isn't included. Real metals often etch through a thicker reacted layer, or as dimers and trimers, which weren't calculated."], "doubts": ["The leaving molecule has an open shell, for which semilocal DFT without spin–orbit coupling is less sure. That bears only on the energies to the gas."], "reacting_bonds": {"mechanism_searched": "The adatom binds one more F, which may also stay bound to the terrace. The path ends at the adsorbed ReF₆, if that has a minimum, and the desorption is then given only as an energy.", "bonds_to_form": ["Re65–F73"], "bonds_free_to_break_or_stay": ["Re64–F73"]}, "outcome": "Two saddles were found on the path. The step's largest rise is from the surface before the step to the products apart. At the path's end the new ligand is on 1 terrace atom.", "values": [{"quantity": "barrier", "definition": "The energy of saddle 2 less that of the surface before the step. It's the path's largest rise from a minimum to a later saddle.", "eV": {"r²SCAN+rVV10": 1.18, "rev-vdW-DF2": 1.27, "RPBE": 1.57}, "agreement": "The slab's 2 methods with dispersion span 0.09 eV, or 8% of r²SCAN+rVV10's value.", "zero_point_term_to_add_eV": {"r²SCAN+rVV10": -0.01}}, {"quantity": "reverse barrier", "definition": "The energy of saddle 2 less that of the path's end. It's the largest such rise on the way back from the path's end, from a minimum that has the new bond, and before any clearly lower one that lacks it.", "eV": {"r²SCAN+rVV10": 0.07, "rev-vdW-DF2": 0.07, "RPBE": 0.03}, "agreement": "The slab's 2 methods with dispersion span 0.00 eV.", "zero_point_term_to_add_eV": {"r²SCAN+rVV10": -0.01}}, {"quantity": "largest rise", "definition": "Each method's own largest rise from one state to a later one, between the reactants and the products, among the states that it calculated. In r²SCAN+rVV10 it's from the surface before the step to the products apart.", "eV": {"r²SCAN+rVV10": 2.83, "rev-vdW-DF2": 2.39, "RPBE": 1.57}, "agreement": "The slab's 2 methods with dispersion span 0.44 eV, or 16% of r²SCAN+rVV10's value.", "zero_point_term_to_add_eV": {"r²SCAN+rVV10": 0.0}}, {"quantity": "reaction energy", "definition": "The energy of the products apart less that of the surface before the step. It's negative where the step releases energy. The surface after is the lowest of 4 relaxed forms.", "eV": {"r²SCAN+rVV10": 2.83, "rev-vdW-DF2": 2.39, "RPBE": 0.78}, "agreement": "The slab's 2 methods with dispersion agree on the sign, and span 0.44 eV, or 16% of r²SCAN+rVV10's value. RPBE, without dispersion, has the same sign as r²SCAN+rVV10.", "zero_point_term_to_add_eV": {"r²SCAN+rVV10": 0.0}}, {"quantity": "reaction energy before anything leaves", "definition": "The energy of the path's end less that of the surface before the step. The path's end may not be the adsorbed product's lowest form.", "eV": {"r²SCAN+rVV10": 1.1, "rev-vdW-DF2": 1.21, "RPBE": 1.54}, "agreement": "The slab's 2 methods with dispersion agree on the sign, and span 0.11 eV, or 10% of r²SCAN+rVV10's value. RPBE, without dispersion, has the same sign as r²SCAN+rVV10.", "zero_point_term_to_add_eV": {"r²SCAN+rVV10": 0.01}}, {"quantity": "desorption energy of what leaves", "definition": "The energy of the products apart less that of the path's end. It includes the surface's relaxation afterwards, and no barrier to it was searched for. The path's end may not be the adsorbed product's lowest form.", "eV": {"r²SCAN+rVV10": 1.73, "rev-vdW-DF2": 1.18, "RPBE": -0.76}, "agreement": "The slab's 2 methods with dispersion agree on the sign, and span 0.55 eV, or 32% of r²SCAN+rVV10's value. RPBE, without dispersion, has the opposite sign to r²SCAN+rVV10.", "zero_point_term_to_add_eV": {"r²SCAN+rVV10": -0.01}}, {"quantity": "reaction energy to the lowest adsorbed product found", "definition": "The energy of the lowest adsorbed product found, less that of the surface before the step. It came from a later check, which compared the minima that DFT had already met with any new ones that a learned potential proposed and DFT relaxed. No path to it is given. In it the adatom is clear of the terrace, and has F at 1.85 Å (clear of the terrace), F at 1.86 Å (clear of the terrace), F at 1.86 Å (clear of the terrace), F at 2.00 Å (on 1 terrace atom), F at 2.00 Å (on 1 terrace atom) and F at 2.01 Å (on 1 terrace atom).", "eV": {"r²SCAN+rVV10": 0.66, "rev-vdW-DF2": 0.78, "RPBE": 0.25}, "agreement": "The slab's 2 methods with dispersion agree on the sign, and span 0.12 eV, or 18% of r²SCAN+rVV10's value. RPBE, without dispersion, has the same sign as r²SCAN+rVV10."}, {"quantity": "desorption energy from the lowest adsorbed product found", "definition": "The energy of the products apart less that of this adsorbed product. No barrier to it was searched for.", "eV": {"r²SCAN+rVV10": 2.16, "rev-vdW-DF2": 1.61, "RPBE": 0.53}, "agreement": "The slab's 2 methods with dispersion agree on the sign, and span 0.55 eV, or 25% of r²SCAN+rVV10's value. RPBE, without dispersion, has the same sign as r²SCAN+rVV10."}], "rate_constants": {"about": "log₁₀ of rates in s⁻¹ over one saddle at one site, by harmonic transition-state theory. Each takes its method's energies, and r²SCAN+rVV10's quantum vibrations of the atoms that the zero-point terms cover, with those under 50 cm⁻¹ raised to that. The spread is that of the methods with dispersion. It isn't the whole error, since tunnelling, other paths, anharmonic motion and the other atoms' entropy are left out. None is given where a barrier is too low for the theory, or from a molecule that the method binds by under 3kT. They haven't been checked against measurements, and aren't rates of growth or etching.", "tables": [{"of": "From the surface before the step over saddle 2. The products lie above this saddle, so the whole step can be far slower.", "rates": [{"celsius": 25, "log10_per_second": {"r²SCAN+rVV10": -7.6, "rev-vdW-DF2": -9.3, "RPBE": -14.3}, "spread_in_decades": 1.7}, {"celsius": 250, "log10_per_second": {"r²SCAN+rVV10": 0.9, "rev-vdW-DF2": 0.0, "RPBE": -2.9}, "spread_in_decades": 0.9}, {"celsius": 600, "log10_per_second": {"r²SCAN+rVV10": 5.5, "rev-vdW-DF2": 4.9, "RPBE": 3.2}, "spread_in_decades": 0.6}]}, {"of": "Backwards from the path's end over saddle 2.", "rates": [{"celsius": 25, "log10_per_second": {"r²SCAN+rVV10": 11.5, "rev-vdW-DF2": 11.6, "RPBE": null}, "spread_in_decades": 0.1}, {"celsius": 250, "log10_per_second": {"r²SCAN+rVV10": 12.0, "rev-vdW-DF2": 12.1, "RPBE": null}, "spread_in_decades": 0.1}, {"celsius": 600, "log10_per_second": {"r²SCAN+rVV10": 12.3, "rev-vdW-DF2": 12.3, "RPBE": null}, "spread_in_decades": 0.0}]}]}, "notes": ["In the surface after the step the other adsorbed F atoms are in the lowest arrangement that was relaxed for this record, so the energies to the gas include their rearranging."], "states": {"about": "All of these are r²SCAN+rVV10's, unless a key names another method. An atom's number is its place in the cell, and a bonded neighbour is any atom within about 1.3 times the sum of the covalent radii, which at a saddle can be a mere contact. Energies count from the surface before the step, with any arriving gas far away. An imaginary wavenumber is from DFT's curvature along a direction that the optimiser's model gave, so its size is a lower limit. Atoms' moments are Hirshfeld's. Where a molecule has no bound empty level, its LUMO is a state of its box. A d band's centre is taken from 10 eV below the Fermi level to 5 eV above. The dipole is the whole cell's, and is positive where its positive end is on top.", "in_order": [{"state": "the surface before the step", "is": "a minimum", "energy_eV": 0.0, "lengths_Å": {"Re65–F73": 3.87, "Re64–F73": 1.9}, "bonded_neighbours_Å": {"Re64": "F73 1.90, 9 Re at 2.68 to 2.79", "Re65": "F66 1.88, F67 1.97, F68 1.97, F69 2.00, F70 2.00, Re55 2.55, Re60 2.55, Re56 3.05, Re59 3.14", "F73": "Re64 1.90"}, "bader_charges_e": {"Re64": 0.47, "Re65": 1.96, "F73": -0.61}, "moments_muB": {"cell": 1.19, "Re64": 0.01, "Re65": 0.89, "F73": 0.0}, "work_function_eV": 6.63, "d_band_centres_from_the_fermi_level_eV": {"Re64": -0.97, "Re65": -0.93}, "dipole_e_Å": -0.78}, {"state": "the path's start", "is": "a minimum", "energy_eV": 0.0, "lengths_Å": {"Re65–F73": 3.87, "Re64–F73": 1.9}}, {"state": "saddle 1", "is": "a saddle", "energy_eV": 0.25, "lengths_Å": {"Re65–F73": 3.76, "Re64–F73": 1.9}, "angles_deg": {"Re64–F73–Re65": 87}, "imaginary_wavenumber_per_cm": 106, "bonded_neighbours_Å": {"Re64": "F73 1.90, 9 Re at 2.67 to 2.87", "Re65": "F66 1.89, F68 1.97, F67 1.97, F69 1.99, F70 2.00, Re60 2.54, Re55 2.55, Re56 3.09, Re59 3.11", "F73": "Re64 1.90"}, "bader_charges_e": {"Re64": 0.48, "Re65": 1.96, "F73": -0.6}, "moments_muB": {"cell": 1.19, "Re64": 0.01, "Re65": 0.89, "F73": 0.0}, "work_function_eV": 6.63, "dipole_e_Å": -0.78, "other_bonds_since_the_reactants": "Re49–F72 formed, and Re53–F79 parted"}, {"state": "intermediate 1", "is": "a minimum", "energy_eV": 0.24, "lengths_Å": {"Re65–F73": 3.73, "Re64–F73": 1.9}, "other_bonds_since_the_reactants": "Re49–F72 formed, and Re53–F79 parted"}, {"state": "saddle 2", "is": "a saddle", "energy_eV": 1.18, "lengths_Å": {"Re65–F73": 2.46, "Re64–F73": 2.05}, "angles_deg": {"Re64–F73–Re65": 110}, "imaginary_wavenumber_per_cm": 138, "bonded_neighbours_Å": {"Re64": "F73 2.05, F79 2.27, 9 Re at 2.65 to 2.90", "Re65": "F66 1.91, F69 1.92, F68 1.94, F67 1.94, F70 2.07, F73 2.46, Re60 2.54, Re55 2.65, Re59 2.86", "F73": "Re64 2.05, Re65 2.46"}, "bader_charges_e": {"Re64": 0.47, "Re65": 2.05, "F73": -0.66}, "work_function_eV": 6.31, "dipole_e_Å": -0.58, "other_bonds_since_the_reactants": "Re49–F72, Re53–F72 and Re64–F79 formed, and Re53–F79 parted"}, {"state": "the path's end", "is": "a minimum", "energy_eV": 1.1, "lengths_Å": {"Re65–F73": 2.09, "Re64–F73": 2.28}, "bonded_neighbours_Å": {"Re64": "F79 2.21, F73 2.28, 9 Re at 2.62 to 2.91", "Re65": "F66 1.91, F69 1.95, F68 1.95, F67 1.96, F70 2.09, F73 2.09, Re60 2.53, Re55 2.72, Re59 2.80", "F73": "Re65 2.09, Re64 2.28"}, "bader_charges_e": {"Re64": 0.38, "Re65": 2.11, "F73": -0.65}, "work_function_eV": 6.32, "dipole_e_Å": -0.58, "other_bonds_since_the_reactants": "Re49–F72, Re53–F72 and Re64–F79 formed, and Re53–F79 parted"}, {"state": "the surface after the step", "is": "a minimum", "bonded_neighbours_Å": {"Re64": "F77 2.19, F72 2.20, 9 Re at 2.63 to 2.88"}, "bader_charges_e": {"Re64": 0.3}, "work_function_eV": 5.05, "dipole_e_Å": 0.16}, {"state": "the leaving gas", "is": "a molecule of ReF₆", "lengths_Å": {"Re65–F73": 1.84}, "bonded_neighbours_Å": {"Re65": "F73 1.84, F66 1.84, F69 1.84, F68 1.84, F70 1.84, F67 1.84", "F73": "Re65 1.84"}, "bader_charges_e": {"Re65": 3.26, "F73": -0.54}, "moments_muB": {"molecule": 1.0, "Re65": 0.71}, "homo_lumo_gap_eV": {"r²SCAN+rVV10": 0.59}}]}, "structures": {"about": "Positions in Å of the reacting groups and the atoms that hold them, with the vacuum along +z. The minima and saddles are r²SCAN+rVV10's. The slab is periodic in its plane, so two bonded atoms may be printed a cell apart.", "the path's start": "Re55 1.30 5.46 12.63; Re56 0.04 7.92 12.68; Re59 4.09 5.58 12.63; Re60 2.80 8.06 12.63; Re64 5.50 7.93 12.74; Re65 2.03 6.77 14.69; F66 2.10 6.73 16.57; F67 0.98 5.10 14.78; F68 2.95 8.51 14.78; F69 3.76 5.77 14.81; F70 0.31 7.77 14.86; F73 5.69 8.03 14.63", "saddle 1": "Re55 1.28 5.43 12.64; Re56 0.04 7.93 12.67; Re59 4.08 5.57 12.63; Re60 2.80 8.05 12.63; Re64 5.49 7.92 12.71; Re65 2.06 6.75 14.68; F66 2.09 6.72 16.57; F67 1.05 5.05 14.78; F68 2.95 8.50 14.78; F69 3.77 5.74 14.81; F70 0.33 7.74 14.85; F73 5.60 8.00 14.60", "saddle 2": "Re55 1.34 5.49 12.65; Re56 0.03 7.92 12.62; Re59 4.11 5.53 12.63; Re60 2.76 8.07 12.61; Re64 5.41 7.87 12.74; Re65 2.51 6.66 14.71; F66 2.47 6.84 16.61; F67 1.31 5.15 14.87; F68 2.73 8.59 14.77; F69 3.86 5.30 14.91; F70 0.62 7.48 14.78; F73 4.83 7.50 14.67", "the path's end": "Re55 1.36 5.50 12.65; Re56 0.03 7.91 12.62; Re59 4.12 5.53 12.64; Re60 2.76 8.07 12.60; Re64 5.41 7.87 12.69; Re65 2.66 6.69 14.72; F66 2.62 6.87 16.62; F67 1.42 5.18 14.85; F68 2.70 8.64 14.74; F69 3.88 5.17 14.87; F70 0.71 7.45 14.77; F73 4.63 7.38 14.78"}, "run_times": ["search for an adatom's site with the learned potential PET-MAD and D3(BJ), 2 runs (79 atoms): 647 to 856 s each on 16 vCPUs (AMD EPYC).", "r²SCAN+rVV10 relaxation, with the learned potential PET-MAD choosing the steps, 7 runs (72 to 79 atoms): 291 to 1,080 s each on 16 vCPUs (AMD EPYC, AMD EPYC 9755, Intel Xeon).", "r²SCAN+rVV10 single point, with a search for lower electronic states, 7 runs (72 to 79 atoms): 682 to 2,904 s each on 16 vCPUs (AMD EPYC 9755, Intel Xeon).", "r²SCAN+rVV10 relaxation, with the learned potential PET-MAD choosing the steps, 12 runs (79 atoms): 536 to 1,247 s each on 32 vCPUs (AMD EPYC 9755, Intel Xeon).", "r²SCAN+rVV10 single point, with a search for lower electronic states, 17 runs (79 atoms): 285 to 1,072 s each on 32 vCPUs (AMD EPYC, AMD EPYC 9755, Intel Xeon).", "r²SCAN+rVV10 relaxations of a molecule in the DFT code, from several shapes and spins (7 atoms): 1,036 s on 8 vCPUs (Intel Xeon).", "starts for a second search with the learned potential PET-MAD and D3(BJ), 2 runs (79 atoms): 352 to 365 s each on 8 vCPUs (AMD EPYC).", "searches for saddles and their ends with a learned potential, and not DFT, 7 runs (79 atoms): 4 to 49 s each on one shared H100.", "single points on a second search's paths with the learned potential PET-MAD and D3(BJ), 2 runs (79 atoms): 71 to 133 s each on 4 vCPUs (AMD EPYC).", "search for the step's paths with the learned potential PET-MAD and D3(BJ), 2 runs (79 atoms): 1,273 to 1,887 s each on 16 vCPUs (AMD EPYC).", "r²SCAN+rVV10 search for saddles and their ends in the DFT code, with the learned potential PET-MAD choosing the steps, 3 runs (79 atoms): 4,777 to 6,424 s each on 32 vCPUs (AMD EPYC 9755, Intel Xeon).", "relaxations with the learned potential PET-MAD and D3(BJ) (72 atoms): 492 s on 8 vCPUs (AMD EPYC).", "r²SCAN+rVV10 relaxation of a molecule in the DFT code, with the learned potential PET-MAD choosing the steps, 2 runs (7 atoms): 138 to 221 s each on 16 vCPUs (AMD EPYC, Intel Xeon).", "r²SCAN+rVV10 single point of a molecule in the DFT code, with a search for lower electronic states, 2 runs (7 atoms): 40 to 77 s each on 16 vCPUs (AMD EPYC, Intel Xeon).", "rev-vdW-DF2 single point of a molecule in the DFT code, with a search for lower electronic states (7 atoms): 31 s on 16 vCPUs (AMD EPYC).", "RPBE single point of a molecule in the DFT code, with a search for lower electronic states (7 atoms): 20 s on 16 vCPUs (Intel Xeon).", "rev-vdW-DF2 single point, with a search for lower electronic states, 2 runs (79 atoms): 279 to 353 s each on 32 vCPUs (AMD EPYC, AMD EPYC 9755).", "RPBE single point, with a search for lower electronic states, 2 runs (79 atoms): 170 to 243 s each on 32 vCPUs (AMD EPYC, Intel Xeon).", "rev-vdW-DF2 single points on 3 structures in the DFT code, with a search for lower electronic states (79 atoms): 1,740 s on 16 vCPUs (AMD EPYC 9755).", "RPBE single points on 3 structures in the DFT code, with a search for lower electronic states (79 atoms): 1,713 s on 16 vCPUs (AMD EPYC 9755).", "r²SCAN+rVV10 force constants by finite differences in the DFT code, 6 runs (7 to 79 atoms): 653 to 5,200 s each on 16 vCPUs (AMD EPYC 9755, Intel Xeon, Intel Xeon 6975P-C).", "r²SCAN+rVV10 force constants by finite differences in the DFT code, 2 runs (79 atoms): 5,805 to 6,192 s each on 32 vCPUs (AMD EPYC 9755, Intel Xeon).", "search for paths from an adatom's other sides with the learned potential PET-MAD and D3(BJ) (79 atoms): 1,937 s on 16 vCPUs (AMD EPYC).", "relaxations with a learned potential, and not DFT (79 atoms): 1 s on one shared H100.", "r²SCAN+rVV10 rough relaxation of a proposed saddle across its mode in the DFT code, with the learned potential PET-MAD choosing the steps, 3 runs (79 atoms): 629 to 760 s each on 32 vCPUs (AMD EPYC 9755).", "r²SCAN+rVV10 rough relaxation of a proposed minimum in the DFT code, with the learned potential PET-MAD choosing the steps (79 atoms): 554 s on 32 vCPUs (AMD EPYC 9755).", "rev-vdW-DF2 single points on 4 structures in the DFT code, with a search for lower electronic states (79 atoms): 1,393 s on 32 vCPUs (AMD EPYC 9755).", "RPBE single points on 4 structures in the DFT code, with a search for lower electronic states (79 atoms): 1,492 s on 32 vCPUs (AMD EPYC 9755)."]}